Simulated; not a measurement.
{"formula": "LiInZrSe3", "space_group": "Cmcm", "property": "orbital make-up of the electronic states", "method": {"name": "r²SCAN, with Löwdin's projections of the states", "program": "our DFT code", "known_error": "In our tests on 61 crystals, our DFT code and VASP agreed within 0.05 eV on a centre and 1 point on a share nine times in ten, but another choice of orbitals often changes a share by 10 to 60% of itself, and typically moves a centre by 0.1 eV, or by 0.3 for an early metal's d and 0.7 for a metal's p."}, "notes": ["Our DFT code projects the states on free atoms' orbitals, made orthogonal by Löwdin's method, and our own script averages over energy, so counts and shares are approximate.", "A shell's centre is the mean energy of the middle 80% of its filled states, over all its element's atoms, and its marks are the means around their 10% and 90% points. Its count includes its share of the bonds, so a formally empty shell has one too.", "Energies are from the valence-band top, and states are counted down to −17 eV. A shell may have gaps between its marks, so its centre is a mean and needn't be a level. Weight in a distant band can pull a mark far out, and the centre too.", "The shares of the highest filled and the lowest empty state are means over any states that are degenerate with them. Those within 0.3 eV can differ, since a flatter band nearby can outweigh that state.", "The rest of the states lies in shells that aren't named, such as most elements' outer s, or in no orbital, as between the atoms. Most metals' empty p shells aren't projected on, so their neighbours' counts and shares take in part of that weight.", "These states are calculated without spin–orbit coupling, which would split In 5p and Se 4p."], "structure": {"cell": {"a": 3.874, "b": 14.317, "c": 10.68}, "sites": [["Li", "4c", 0, 0.4298, 0.25], ["In", "4c", 0, 0.7062, 0.25], ["Zr", "4a", 0, 0, 0], ["Se", "4c", 0, 0.0451, 0.25], ["Se", "8f", 0, 0.3706, 0.0316]], "relaxed_in": "r²SCAN", "starting_structure": "a calculated one from the Open Quantum Materials Database"}, "values": {"filled_shells": {"In 5s": {"electrons_per_atom": 1.8, "centre_eV": -3.08, "lower_mark_eV": -5.3, "upper_mark_eV": -0.6}, "In 5p": {"electrons_per_atom": 1.0, "centre_eV": null, "lower_mark_eV": null, "upper_mark_eV": -1.2}, "Zr 4d": {"electrons_per_atom": 2.6, "centre_eV": null, "lower_mark_eV": null, "upper_mark_eV": -1.3}, "Se 4p": {"electrons_per_atom": 4.7, "centre_eV": -2.51, "lower_mark_eV": -4.4, "upper_mark_eV": -1.0}}, "shares_within_0.3_eV_of_the_valence_band_top_percent": {"Se 4p": 66, "In 5s": 23, "In 5p": 5, "Zr 4d": 4, "the rest": 2}, "shares_within_0.3_eV_of_the_conduction_band_bottom_percent": {"Zr 4d": 90, "Se 4p": 3, "In 5p": 3, "the rest": 4}, "shares_of_the_highest_filled_state_percent": {"Se 4p": 67, "In 5s": 28, "In 5p": 3, "Zr 4d": 1, "the rest": 2}, "shares_of_the_lowest_empty_state_percent": {"Zr 4d": 96, "the rest": 4}}, "ground_state": {"method": "r²SCAN", "program": "our DFT code", "energy_above_hull_meV_per_atom": 65, "magnetic_order": "none"}, "notes_on_the_results": {"notes": ["Part of In 5p lies far down, among the s bands, which pull its lower mark down to −12.8 eV, and can pull its centre too, which comes out at −4.40 eV, so neither is given as a value.", "Part of Zr 4d lies far down, among the s bands, which pull its lower mark down to −8.9 eV, and can pull its centre too, which comes out at −3.06 eV, so neither is given as a value.", "The remaining notes are on the crystal's structure and ground state.", "At its size, the gap in r²SCAN is typically 20 to 40% too narrow, by our tests, and can be under half the real one."]}, "run_times": {"this_property": ["Our DFT code, r²SCAN single point with density of states (12 atoms, 192 k-points, 1,350-point k-mesh for the density of states): 46 s on 16 vCPUs (Intel Xeon)."]}}